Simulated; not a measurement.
{"formula": "Mg4HfNb3N8", "space_group": "R-3m", "property": "optical response and colour of a metal", "method": {"name": "r²SCAN", "program": "dft", "known_error": "In our tests on 21 metals, its reflectance near 633 nm missed the measured one by 4 percentage points in the median, but by 19 to 28 in copper, TiN and AuAl₂, and in an earlier test by 38 in VN."}, "notes": ["The spectrum is that of independent particles, without local fields or spin–orbit coupling. The free electrons' damping isn't calculated, but taken as 0.1 eV. The transitions between bands are smeared by 0.1 eV, and their lifetimes, which would smooth peaks and dips, are left out.", "A reflectance is a flat surface's at normal incidence, and the colour is that of its mirror reflection in daylight. They and ε are means over polarisations. The film is free-standing and has that mean ε, and the sunlight is AM1.5G. The sphere is far smaller than the wavelength, and a value for a range is a mean over photon energy. The dip is the lowest clear local minimum from 390 to 750 nm, and its place is only rough.", "The lowest plasmon is taken as the first energy at which ε₁ rises through zero with an ε₂ under 2, or under 5 if that zero is sharp. The strongest peak of energy loss can lie far higher."], "values": {"unscreened_plasma_energy_of_free_electrons_eV": 4.34, "least_unscreened_plasma_energy_over_polarisations_eV": 2.54, "polarisation_of_plasmon_and_onset": "across c", "lowest_plasmon_eV": 1.79, "interband_onset_eV": null, "width_of_clear_window_above_plasmon_eV": 0.6, "reflectance_percent": {"450 nm": 32, "550 nm": 18, "633 nm": 9, "650 nm": 7}, "permittivity_at_633_nm": {"ε1": 3.3, "ε2": 0.48}, "dip_in_reflectance": {"wavelength_nm": 660, "reflectance_percent": 7}, "interband_ε2": {"0.5 eV": 20, "0.75 eV": 5.4, "1 eV": 1.7, "1.25 eV": 0.64, "1.5 eV": 0.29, "2 eV": 0.22, "3 eV": 8.5, "5 eV": 3.5}, "colour_CIELAB": {"L*": 49, "a*": -5, "b*": -23, "C*": 24}, "sunlight_absorbed_by_an_opaque_piece_percent": 56, "daylight_through_a_10_nm_film_percent": 86, "width_of_hyperbolic_range_eV": 0.58, "absorption_of_a_small_sphere_in_water_um2_per_um3": {"400 to 700 nm": 5.3, "700 to 1350 nm": 22}, "mean_interband_ε2_from_800_to_2500_nm": 4.3}, "structure": {"cell": {"a": 6.172, "c": 15.439}, "sites": [["Mg", "3a", 0, 0, 0], ["Mg", "9e", 0.5, 0, 0], ["Hf", "3b", 0, 0, 0.5], ["Nb", "9d", 0.5, 0, 0.5], ["N", "6c", 0, 0, 0.2484], ["N", "18h", 0.1651, 0.8349, 0.0861]], "relaxed_in": "r²SCAN", "starting_structure": "a calculated one from the Alexandria database"}, "ground_state": {"method": "r²SCAN", "program": "dft", "energy_above_hull_meV_per_atom": 85, "magnetic_order": "none"}, "notes_on_the_results": {"notes": ["The free electrons' plasma energy is 4.34 eV (5.0 across c and 2.5 along c). The plasmon is given for light polarised across c, where the crystal conducts best. With the transitions between bands, the lowest plasmon lies at 1.79 eV, where that polarisation's ε₁ rises through zero and ε₂, with the free electrons' part, is 0.75. By axis, the lowest plasmons are: 1.79 eV across c and 1.04 eV along c.", "Up to 8 eV, the mean ε₂ of the transitions between bands has a local peak of 8.6 at 3.1 eV. For light polarised across c, the ε₂ of the transitions between bands is already over 1 at 0.3 eV, the lowest energy that is looked at, so no onset is given. But it falls under 1 higher up. Counting only energies below 5 eV, it stays there longest from 1.18 eV, and that stretch ends at 2.39 eV. It stays under 1 from the plasmon up to 2.39 eV, which is a clear window of 0.60 eV.", "At 633 nm, by axis, ε is 2.0 + 0.63i across c and 6.0 + 0.18i along c. Depending on the polarisation, it reflects 4% across c and 18% along c, a contrast of 14 points.", "Between 0.5 and 5 eV, a small sphere of it in water absorbs with its most prominent peak at 1.56 eV, where its cross-section for each volume is 115 μm² per μm³ and ε is −3.4 + 0.97i for the polarisation that absorbs most. The sphere's plasmon needs ε₁ near −3.5 and a small ε₂.", "From 1.14 eV to 1.72 eV the crystal is hyperbolic: ε₁ is negative for one polarisation and positive for another, and in both larger in size than ε₂. The loss matters least at 1.35 eV, where ε is −8.1 + 1.5i across c and 3.0 + 0.56i along c. Its lower end is set by the positive ε₁, and just beyond it ε is 1.0 + 1.1i along c. Its upper end is set by the negative ε₁, and just beyond it ε is −0.77 + 0.79i across c."]}, "run_times": {"this_property": ["r²SCAN single point with independent-particle optics (16 atoms, 7×7×7 k-mesh, 151 bands, k·p interpolation between the k-points): 98 s on 4 vCPUs (AMD EPYC)."]}}